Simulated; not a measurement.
{"series": "Ions by the loss of Cl from MoOₙClI, in the gas", "what_changes": "the number of O ligands, n", "about": "These values are gathered from the members' own records, and the series may have further members that aren't given here. A pair of members is compared in the methods that have both. The methods disagree on it if two put it in opposite orders, each by more than any stated margin, and it's otherwise too close to tell if one is within that margin. Signs are counted likewise. A percentage is null where the mean size is within the margin. Agreement between methods doesn't show that they're right.", "quantities": [{"quantity": "the threshold at 0 K of dissociative attachment, with the electron on what is lost, in eV", "methods_and_checks": ["A threshold is the least energy that an electron has to bring for the parts at rest, with no barrier or resonance calculated, and a negative one means that the step gives out energy. Single points in PySCF, in a triple-zeta basis with diffuse functions (quadruple zeta for CCSD(T)), on ωB97X-D3(BJ) structures, with a shared spin–orbit shift and, unless the value is vertical, zero-point energy. A member may never have been made. Each ion has the lowest form that any start reached. Other isomers weren't searched for, and may lie lower. Thresholds of attachment aren't checked against measurements."], "members": [{"member": "e⁻ + MoClI → MoI + Cl⁻", "ωB97M-V": 0.25, "PBE0-D3(BJ)": 0.29, "r²SCAN-D4": 0.33, "B2GP-PLYP-D3(BJ)": 0.35, "CCSD(T)": 0.3}, {"member": "e⁻ + MoOClI → MoOI + Cl⁻", "ωB97M-V": 0.86, "PBE0-D3(BJ)": 0.9, "r²SCAN-D4": 0.92, "B2GP-PLYP-D3(BJ)": 1.0, "CCSD(T)": 0.88}, {"member": "e⁻ + MoO2ClI → MoO2I + Cl⁻", "ωB97M-V": 0.53, "PBE0-D3(BJ)": 0.7, "r²SCAN-D4": 0.82, "B2GP-PLYP-D3(BJ)": 0.88, "CCSD(T)": 0.68}], "agreement": {"margin": 0.05, "all methods": {"on_each_member's_sign": {"agree": 3, "disagree": 0}, "on_each_pair's_order": {"agree": 3, "disagree": 0}}, "PBE0-D3(BJ) against ωB97M-V": {"on_each_member's_sign": {"agree": 3, "disagree": 0}, "on_each_pair's_order": {"agree": 3, "disagree": 0}, "mean_difference": 0.0833, "mean_absolute_difference_as_percent_of_the_mean_size": 15.2, "mean_absolute_difference_in_changes_between_members_as_percent_of_their_mean_size": 21.3}, "r²SCAN-D4 against ωB97M-V": {"on_each_member's_sign": {"agree": 3, "disagree": 0}, "on_each_pair's_order": {"agree": 3, "disagree": 0}, "mean_difference": 0.143, "mean_absolute_difference_as_percent_of_the_mean_size": 26.2, "mean_absolute_difference_in_changes_between_members_as_percent_of_their_mean_size": 37.7}, "B2GP-PLYP-D3(BJ) against ωB97M-V": {"on_each_member's_sign": {"agree": 3, "disagree": 0}, "on_each_pair's_order": {"agree": 3, "disagree": 0}, "mean_difference": 0.197, "mean_absolute_difference_as_percent_of_the_mean_size": 36.0, "mean_absolute_difference_in_changes_between_members_as_percent_of_their_mean_size": 41.0}, "CCSD(T) against ωB97M-V": {"on_each_member's_sign": {"agree": 3, "disagree": 0}, "on_each_pair's_order": {"agree": 3, "disagree": 0}, "mean_difference": 0.0733, "mean_absolute_difference_as_percent_of_the_mean_size": 13.4, "mean_absolute_difference_in_changes_between_members_as_percent_of_their_mean_size": 21.3}}}, {"quantity": "the threshold at 0 K of dissociative ionisation, in eV", "methods_and_checks": ["A threshold is the least energy that an electron has to bring for the parts at rest, with no barrier or resonance calculated, and a negative one means that the step gives out energy. Single points in PySCF, in a triple-zeta basis with diffuse functions (quadruple zeta for CCSD(T)), on ωB97X-D3(BJ) structures, with a shared spin–orbit shift and, unless the value is vertical, zero-point energy. A member may never have been made. Each ion has the lowest form that any start reached. Other isomers weren't searched for, and may lie lower. The check that follows covers only the members that are marked as within it. On 16 measured thresholds of dissociative ionisation (of halomethanes, three hydrides and three carbonyls), ωB97M-V is off by a mean of 0.25 eV (2.1%), which passes the limit of 3% that was set beforehand, as do its trends."], "members": [{"member": "e⁻ + MoClI → MoI⁺ + Cl + 2 e⁻", "ωB97M-V": 11.69, "PBE0-D3(BJ)": 11.64, "r²SCAN-D4": 11.74, "B2GP-PLYP-D3(BJ)": 11.61, "CCSD(T)": 11.6}, {"member": "e⁻ + MoO2ClI → MoO2I⁺ + Cl + 2 e⁻", "ωB97M-V": 13.23, "PBE0-D3(BJ)": 13.2, "r²SCAN-D4": 13.24, "B2GP-PLYP-D3(BJ)": 13.05, "CCSD(T)": 13.11}], "agreement": {"margin": 0.05, "all methods": {"on_each_member's_sign": {"agree": 2, "disagree": 0}, "on_each_pair's_order": {"agree": 1, "disagree": 0}}, "PBE0-D3(BJ) against ωB97M-V": {"on_each_member's_sign": {"agree": 2, "disagree": 0}, "on_each_pair's_order": {"agree": 1, "disagree": 0}, "mean_difference": -0.04, "mean_absolute_difference_as_percent_of_the_mean_size": 0.3, "mean_absolute_difference_in_changes_between_members_as_percent_of_their_mean_size": 1.3}, "r²SCAN-D4 against ωB97M-V": {"on_each_member's_sign": {"agree": 2, "disagree": 0}, "on_each_pair's_order": {"agree": 1, "disagree": 0}, "mean_difference": 0.03, "mean_absolute_difference_as_percent_of_the_mean_size": 0.2, "mean_absolute_difference_in_changes_between_members_as_percent_of_their_mean_size": 2.6}, "B2GP-PLYP-D3(BJ) against ωB97M-V": {"on_each_member's_sign": {"agree": 2, "disagree": 0}, "on_each_pair's_order": {"agree": 1, "disagree": 0}, "mean_difference": -0.13, "mean_absolute_difference_as_percent_of_the_mean_size": 1.0, "mean_absolute_difference_in_changes_between_members_as_percent_of_their_mean_size": 6.5}, "CCSD(T) against ωB97M-V": {"on_each_member's_sign": {"agree": 2, "disagree": 0}, "on_each_pair's_order": {"agree": 1, "disagree": 0}, "mean_difference": -0.105, "mean_absolute_difference_as_percent_of_the_mean_size": 0.8, "mean_absolute_difference_in_changes_between_members_as_percent_of_their_mean_size": 1.9}}}, {"quantity": "the threshold at 0 K of dissociative attachment, with the electron on what remains, in eV", "methods_and_checks": ["A threshold is the least energy that an electron has to bring for the parts at rest, with no barrier or resonance calculated, and a negative one means that the step gives out energy. Single points in PySCF, in a triple-zeta basis with diffuse functions (quadruple zeta for CCSD(T)), on ωB97X-D3(BJ) structures, with a shared spin–orbit shift and, unless the value is vertical, zero-point energy. A member may never have been made. Each ion has the lowest form that any start reached. Other isomers weren't searched for, and may lie lower. Thresholds of attachment aren't checked against measurements."], "members": [{"member": "e⁻ + MoClI → MoI⁻ + Cl", "ωB97M-V": 2.46, "PBE0-D3(BJ)": 2.41, "r²SCAN-D4": 2.45, "B2GP-PLYP-D3(BJ)": 2.53, "CCSD(T)": 2.34}, {"member": "e⁻ + MoO2ClI → MoO2I⁻ + Cl", "ωB97M-V": 1.3, "PBE0-D3(BJ)": 1.54, "r²SCAN-D4": 1.86, "B2GP-PLYP-D3(BJ)": 1.94, "CCSD(T)": 1.6}], "agreement": {"margin": 0.05, "all methods": {"on_each_member's_sign": {"agree": 2, "disagree": 0}, "on_each_pair's_order": {"agree": 1, "disagree": 0}}, "PBE0-D3(BJ) against ωB97M-V": {"on_each_member's_sign": {"agree": 2, "disagree": 0}, "on_each_pair's_order": {"agree": 1, "disagree": 0}, "mean_difference": 0.095, "mean_absolute_difference_as_percent_of_the_mean_size": 7.7, "mean_absolute_difference_in_changes_between_members_as_percent_of_their_mean_size": 25.0}, "r²SCAN-D4 against ωB97M-V": {"on_each_member's_sign": {"agree": 2, "disagree": 0}, "on_each_pair's_order": {"agree": 1, "disagree": 0}, "mean_difference": 0.275, "mean_absolute_difference_as_percent_of_the_mean_size": 15.2, "mean_absolute_difference_in_changes_between_members_as_percent_of_their_mean_size": 49.1}, "B2GP-PLYP-D3(BJ) against ωB97M-V": {"on_each_member's_sign": {"agree": 2, "disagree": 0}, "on_each_pair's_order": {"agree": 1, "disagree": 0}, "mean_difference": 0.355, "mean_absolute_difference_as_percent_of_the_mean_size": 18.9, "mean_absolute_difference_in_changes_between_members_as_percent_of_their_mean_size": 49.1}, "CCSD(T) against ωB97M-V": {"on_each_member's_sign": {"agree": 2, "disagree": 0}, "on_each_pair's_order": {"agree": 1, "disagree": 0}, "mean_difference": 0.09, "mean_absolute_difference_as_percent_of_the_mean_size": 11.2, "mean_absolute_difference_in_changes_between_members_as_percent_of_their_mean_size": 36.2}}}]}